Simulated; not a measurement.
{"formula": "SrGdAgTe3", "space_group": "Cmcm", "property": "band gap", "method": {"name": "HSE06, without phonons or spin–orbit coupling, but for the values that name the coupling", "program": "dft", "known_error": "In our tests on 80 compounds of Cu or Ag, HSE06 missed the measured gap by 0.35 eV on average, and was usually too narrow."}, "notes": ["Whether the gap is direct is judged in the zone of the magnetic cell, which is twice as large as the crystal's primitive cell and folds its bands.", "That is with the moments along c, and is only an estimate, since a magnet's band edges may be other states in the two methods.", "The remaining notes are on the crystal's structure and ground state.", "r²SCAN+rVV10 can choose the wrong magnetic order, or give one to a crystal that really has none."], "caution": "The crystal's structure or ground state is in some doubt; see the notes after the results.", "structure": {"cell": {"a": 4.423, "b": 14.693, "c": 11.404}, "sites": [["Ag", "4c", 0, 0.4725, 0.25], ["Sr", "4c", 0, 0.7595, 0.25], ["Gd", "4a", 0, 0, 0], ["Te", "4c", 0, 0.0896, 0.25], ["Te", "8f", 0, 0.3566, 0.0576]], "relaxed_in": "r²SCAN+rVV10", "starting_structure": "a calculated one from the Alexandria database"}, "values": {"band_gap_eV": 1.42, "gap_type": "indirect", "least_direct_gap_eV": 1.67, "band_gap_with_spin_orbit_eV": 1.19}, "ground_state": {"method": "r²SCAN+rVV10", "program": "dft", "energy_above_hull_meV_per_atom": 0, "band_gap_eV": 1.15, "band_gap_with_spin_orbit_eV": 0.92, "magnetic_order": "antiferromagnetic", "kind_of_order_is_decided_in_this_method": false}, "notes_on_the_results": {"notes": ["The gap with spin–orbit coupling is HSE06's, less the 0.23 eV that the coupling takes from the gap in r²SCAN+rVV10 on this structure.", "The remaining notes are on the crystal's structure and ground state.", "The magnetic order is undecided, since the lowest states are too close to rank with confidence.", "The gap depends on the order: in r²SCAN+rVV10 and on the same k-points, another state, with a net moment of 7.0 μB per formula unit, has a gap that is 0.29 eV narrower.", "The ground state's band edges weren't searched for again with spin–orbit coupling, so its gap with that may be too wide."]}, "run_times": {"this_property": ["HSE06 single point with band energies (24 atoms, 12 k-points, bands at 6 k-points, spin-polarised): 56 s on 32 vCPUs (AMD EPYC).", "PBEsol+U single point (24 atoms, 4 k-points, spin-polarised): 36 s on 4 vCPUs (Intel Xeon).", "HSE06 single point (24 atoms, 12 k-points, spin-polarised): 67 s on 32 vCPUs (Intel Xeon).", "Together these used 68 vCPU-minutes."]}}